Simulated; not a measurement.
{"material": "amorphous SiO₂/largely crystalline HfO₂ with an oxide layer of 75% Nb and 25% B", "family": "dipole layers between amorphous silica and largely crystalline hafnia", "design": {"dopant": "Nb", "codopant": "B", "share": 25}, "added_cations_1e14_per_cm2": {"B": 1.81, "Nb": 5.44}, "method": "Learned potentials made this structure. NEP89 quenched the two films, and PET-MAD relaxed them, and then, with every mass set to 25 u, melted the middle of the stack at 5000 K, held it at 3200 K for 4.5 ps, cooled it to 1400 K in 9 ps and then to 100 K, and relaxed it. r²SCAN at 500 eV (PAW, Γ point, dipole correction) then relaxed it for up to 12 steps, towards 0.12 eV/Å. Atoms tagged 0 stayed where the potentials put them, and those tagged 2 moved as one body. The undoped stacks' and crystalline oxides' values were calculated beforehand in the DFT code, with the same PAW files. A threshold shift is the vacuum step of a blank, which is the same stack with a layer of HfO₂, less this stack's.", "check_against_measurements": "This method missed its check: for six elements, differences between mean shifts were 0.32 V off, where 0.25 was allowed and predicting no change gives 0.44. That supports a large change's direction, and not its size. The other quantities are unchecked. No measured shift was compared for B. No measured shift was compared for Nb.", "limits": "There is no silicon channel, gate metal or fixed charge, and the layer was put at the interface by hand. The potentials have no explicit long-range electrostatics. PET-MAD's energies favour large dipoles more than r²SCAN's do, so it probably exaggerates differences between layers. The slab's free faces can set its gap. The melt's height is fixed by an assumed volume for each oxide, which the added thickness mostly repeats.", "note": "This is one small glass. Its step scatters from glass to glass by 0.6 to 1.2 V, depending on the layer, so only the mean of many is a prediction. A state's shares are as the DFT code divides it among the atoms, and another division would give other shares.", "zero_of_the_shifts": "The blank only adds HfO₂ to HfO₂, which should shift nothing, yet its vacuum step lies 0.26 ± 0.05 V from that of the stack with no layer, for an unknown cause. So the zero of these shifts is unsure by about that much, and those from the blank were mostly more negative than the measured ones. This layer's mean shift is negative from the blank and positive from the stack with no layer, so the calculation doesn't show which way it moves a threshold.", "threshold_shift_of_all_cells_V": {"mean": -0.247, "standard_error": 0.063, "cells": 122, "mean_from_the_stack_with_no_layer": 0.011}, "r2SCAN": {"vacuum_step_hafnia_less_silica_eV": -1.282, "slab_gap_eV": 3.3, "highest_filled_state_shares": {"O": 0.95, "Si": 0.0, "Hf": 0.03, "Nb": 0.02, "B": 0.0}, "lowest_empty_state_shares": {"O": 0.32, "Si": 0.01, "Hf": 0.06, "Nb": 0.61, "B": 0.0}, "threshold_shift_V": -0.344, "largest_force_left_eV_per_angstrom": 0.094, "dopants": {"B": {"effective_coordination_number": 2.99, "oxygen_bond_angstrom": 1.372, "share_of_its_oxygens_on_Si": 0.4, "share_of_its_oxygens_on_Hf": 0.2}, "Nb": {"effective_coordination_number": 4.75, "oxygen_bond_angstrom": 1.928, "share_of_its_oxygens_on_Si": 0.28, "share_of_its_oxygens_on_Hf": 0.66}}, "Si_O_Si_bridges": 43, "oxygens_on_one_Si": 10, "O_O_bonds": 0}, "structure_from_the_learned_potentials": {"cell_angstrom": [10.5, 10.5, 30.0], "elements": "O Si O O O O O O O O O O O Si Si Si O O Si Si O O O O Si Si O Si Si O Si O Si O O O O Si O Si Si O O O Si O O O O O Si O O O O O O O Si O Si O Si O O Si Si Si Si O O O O Hf O O O Hf O O O Hf O O Hf O O Hf Hf O O Hf O O O O Hf O O O O Hf Hf O Hf O Hf Hf O Hf O O O Hf O O Hf O O Hf O O O Hf Hf O Hf O O O O Hf Hf O O Hf O O O O O Hf O O Nb Nb B O O O O O O O Nb O O O O O B O O O O Nb Nb O O Nb", "tags": "10011000111011110011001000001110011011000111110101101001111000011100110012112122211122112221111112212122222121121222112122112111221221122111222111111111111111111111111111", "positions_angstrom": [[6.657, 9.128, 12.572], [8.002, 7.991, 6.336], [7.133, 3.147, 7.707], [7.89, 6.584, 9.779], [1.208, 4.449, 10.711], [8.863, 3.274, 5.799], [6.727, 7.056, 5.949], [1.797, 2.548, 8.786], [9.793, 5.344, 12.347], [0.562, 5.463, 16.642], [2.164, 6.708, 14.784], [3.029, 1.208, 6.872], [9.182, 9.836, 12.608], [5.638, 10.386, 12.341], [4.248, 10.06, 14.919], [2.691, 6.759, 13.258], [7.755, 9.486, 5.674], [6.931, 1.698, 5.45], [4.614, 4.75, 11.626], [2.163, 8.39, 11.633], [6.109, 5.636, 8.082], [7.339, 0.576, 7.81], [9.411, 3.409, 10.631], [2.779, 5.827, 8.688], [5.842, 5.8, 6.495], [6.678, 1.872, 8.577], [9.803, 2.257, 8.255], [6.895, 0.259, 6.252], [4.494, 9.022, 9.813], [3.728, 5.604, 12.725], [10.445, 4.046, 11.672], [10.271, 7.116, 8.467], [10.006, 3.238, 6.936], [1.512, 6.934, 12.081], [5.529, 3.732, 12.466], [5.298, 10.439, 6.254], [5.633, 5.644, 10.758], [6.433, 2.736, 13.364], [10.113, 4.796, 7.382], [2.876, 5.554, 7.088], [8.895, 7.682, 9.126], [7.536, 1.919, 9.926], [6.821, 1.197, 18.351], [5.048, 10.152, 10.854], [8.116, 8.761, 13.186], [4.909, 8.555, 15.046], [8.03, 8.326, 7.921], [3.689, 3.962, 10.511], [1.516, 6.285, 6.503], [1.048, 9.54, 11.501], [9.993, 9.871, 11.189], [4.183, 9.732, 8.42], [6.384, 1.284, 12.623], [0.881, 2.665, 6.287], [4.234, 6.1, 6.364], [9.321, 8.761, 10.234], [3.204, 8.304, 12.926], [3.091, 8.402, 10.322], [2.354, 4.188, 9.609], [3.01, 3.944, 6.894], [10.464, 6.344, 7.043], [6.355, 4.455, 5.68], [4.367, 0.51, 7.457], [0.223, 2.99, 12.899], [9.887, 0.811, 10.48], [6.288, 6.421, 9.511], [2.219, 2.569, 7.206], [7.271, 3.165, 6.094], [9.181, 2.082, 9.769], [5.585, 7.879, 9.517], [9.401, 7.14, 6.037], [5.075, 1.674, 8.36], [7.211, 10.153, 20.603], [9.162, 10.098, 24.122], [2.415, 4.838, 18.287], [0.473, 1.506, 20.938], [5.662, 8.634, 22.729], [9.18, 5.886, 20.317], [2.162, 0.857, 22.542], [2.163, 3.382, 22.73], [7.413, 0.891, 24.498], [7.504, 8.636, 19.376], [5.296, 0.364, 15.895], [6.558, 6.279, 15.989], [7.411, 7.516, 23.018], [3.911, 6.142, 24.49], [3.85, 4.836, 20.552], [5.532, 4.554, 16.494], [2.163, 10.099, 24.123], [3.914, 8.95, 24.55], [9.16, 0.852, 22.539], [5.749, 1.063, 20.385], [7.561, 2.168, 20.906], [9.16, 4.703, 18.589], [2.526, 0.351, 18.111], [7.457, 7.283, 20.906], [7.677, 3.34, 19.047], [3.913, 0.892, 24.493], [2.163, 8.632, 22.731], [9.076, 7.322, 18.881], [5.663, 6.108, 22.537], [2.065, 5.892, 20.381], [3.912, 2.267, 23.023], [9.162, 3.377, 22.734], [5.662, 4.851, 24.119], [7.409, 3.702, 24.548], [3.911, 7.518, 23.02], [0.473, 3.705, 18.313], [7.411, 8.95, 24.545], [3.615, 8.538, 19.135], [3.891, 2.019, 20.902], [0.414, 3.699, 24.548], [7.155, 3.481, 17.098], [5.663, 10.1, 24.122], [9.164, 8.629, 22.73], [0.41, 6.14, 24.498], [9.124, 0.916, 20.45], [3.705, 7.343, 20.792], [9.166, 6.101, 22.538], [2.298, 0.868, 20.28], [2.157, 6.106, 22.54], [3.913, 3.701, 24.548], [0.875, 2.178, 17.066], [0.3, 8.464, 19.002], [0.412, 7.512, 23.024], [7.339, 4.891, 20.356], [5.605, 6.043, 20.314], [3.709, 5.15, 15.977], [0.413, 8.948, 24.55], [7.412, 6.143, 24.49], [5.652, 2.973, 19.605], [2.162, 4.85, 24.122], [7.411, 2.264, 23.024], [9.358, 9.785, 19.398], [2.134, 2.664, 19.27], [0.413, 2.264, 23.022], [5.662, 3.384, 22.728], [7.896, 8.813, 14.8], [5.872, 2.949, 14.919], [0.473, 4.683, 20.274], [5.665, 0.858, 22.541], [9.162, 4.849, 24.122], [0.41, 0.889, 24.494], [9.421, 2.276, 18.987], [1.412, 0.416, 16.636], [6.573, 1.627, 16.518], [10.234, 5.192, 15.571], [8.098, 1.376, 15.594], [3.628, 7.726, 17.191], [4.478, 2.912, 17.321], [8.032, 2.985, 13.424], [0.477, 9.385, 17.194], [9.824, 3.87, 15.525], [7.013, 8.952, 17.408], [2.514, 6.303, 16.695], [9.813, 6.102, 14.641], [5.596, 7.777, 19.224], [8.621, 7.253, 12.909], [1.864, 7.145, 18.706], [4.334, 10.23, 19.888], [9.424, 6.213, 13.31], [5.221, 5.178, 18.418], [2.74, 10.304, 15.384], [0.359, 7.224, 20.854], [1.798, 9.403, 20.012], [6.531, 8.113, 15.88], [9.629, 2.37, 14.397], [4.417, 0.012, 13.394], [0.138, 0.955, 14.888], [3.889, 3.494, 19.04]]}, "structure_after_r2SCAN": {"cell_angstrom": [10.5, 10.5, 30.0], "elements": "O Si O O O O O O O O O O O Si Si Si O O Si Si O O O O Si Si O Si Si O Si O Si O O O O Si O Si Si O O O Si O O O O O Si O O O O O O O Si O Si O Si O O Si Si Si Si O O O O Hf O O O Hf O O O Hf O O Hf O O Hf Hf O O Hf O O O O Hf O O O O Hf Hf O Hf O Hf Hf O Hf O O O Hf O O Hf O O Hf O O O Hf Hf O Hf O O O O Hf Hf O O Hf O O O O O Hf O O Nb Nb B O O O O O O O Nb O O O O O B O O O O Nb Nb O O Nb", "tags": "10011000111011110011001000001110011011000111110101101001111000011100110012112122211122112221111112212122222121121222112122112111221221122111222111111111111111111111111111", "positions_angstrom": [[6.801, 9.007, 12.381], [8.002, 7.991, 6.336], [7.133, 3.147, 7.707], [7.926, 6.564, 9.776], [1.268, 4.45, 10.671], [8.863, 3.274, 5.799], [6.727, 7.056, 5.949], [1.797, 2.548, 8.786], [9.932, 5.255, 12.38], [0.916, 5.222, 16.442], [2.409, 6.625, 14.684], [3.029, 1.208, 6.872], [9.252, 9.81, 12.619], [5.842, 10.31, 12.166], [4.41, 9.888, 14.648], [2.828, 6.727, 13.129], [7.755, 9.486, 5.674], [6.931, 1.698, 5.45], [4.698, 4.653, 11.54], [2.185, 8.364, 11.555], [6.109, 5.636, 8.082], [7.339, 0.576, 7.81], [9.434, 3.448, 10.564], [2.779, 5.827, 8.688], [5.842, 5.8, 6.495], [6.678, 1.872, 8.577], [9.803, 2.257, 8.255], [6.895, 0.259, 6.252], [4.539, 8.982, 9.764], [3.841, 5.555, 12.615], [10.516, 3.996, 11.604], [10.271, 7.116, 8.467], [10.006, 3.238, 6.936], [1.596, 6.884, 12.009], [5.6, 3.582, 12.331], [5.298, 10.439, 6.254], [5.73, 5.572, 10.734], [6.609, 2.62, 13.163], [10.113, 4.796, 7.382], [2.876, 5.554, 7.088], [8.895, 7.682, 9.126], [7.545, 1.929, 9.916], [7.157, 0.977, 18.072], [5.196, 10.122, 10.709], [8.205, 8.676, 13.135], [4.972, 8.354, 14.681], [8.03, 8.326, 7.921], [3.752, 3.912, 10.422], [1.516, 6.285, 6.503], [1.065, 9.503, 11.425], [10.007, 9.871, 11.172], [4.183, 9.732, 8.42], [6.651, 1.17, 12.429], [0.881, 2.665, 6.287], [4.234, 6.1, 6.364], [9.302, 8.782, 10.219], [3.252, 8.302, 12.821], [3.126, 8.386, 10.261], [2.394, 4.178, 9.568], [3.01, 3.944, 6.894], [10.464, 6.344, 7.043], [6.355, 4.455, 5.68], [4.367, 0.51, 7.457], [0.343, 2.841, 12.716], [9.886, 0.826, 10.495], [6.332, 6.39, 9.501], [2.219, 2.569, 7.206], [7.271, 3.165, 6.094], [9.186, 2.09, 9.762], [5.602, 7.824, 9.479], [9.401, 7.14, 6.037], [5.075, 1.674, 8.36], [7.561, 9.877, 20.279], [9.521, 9.782, 23.816], [2.773, 4.602, 18.072], [0.824, 1.212, 20.633], [6.02, 8.318, 22.423], [9.536, 5.628, 20.014], [2.521, 0.541, 22.236], [2.521, 3.066, 22.424], [7.771, 0.575, 24.192], [7.882, 8.341, 19.092], [5.486, 0.058, 15.702], [6.703, 6.092, 15.71], [7.77, 7.199, 22.713], [4.269, 5.826, 24.184], [4.185, 4.528, 20.311], [5.818, 4.331, 16.227], [2.521, 9.783, 23.818], [4.272, 8.634, 24.244], [9.519, 0.535, 22.233], [6.1, 0.782, 20.066], [7.911, 1.883, 20.601], [9.492, 4.446, 18.299], [2.665, 0.21, 17.806], [7.87, 6.991, 20.622], [8.023, 3.07, 18.745], [4.271, 0.576, 24.188], [2.521, 8.316, 22.425], [9.453, 7.056, 18.558], [6.021, 5.792, 22.231], [2.416, 5.622, 20.085], [4.27, 1.951, 22.717], [9.52, 3.061, 22.428], [6.021, 4.535, 23.813], [7.768, 3.385, 24.243], [4.269, 7.202, 22.714], [0.816, 3.474, 18.039], [7.77, 8.633, 24.239], [4.044, 8.222, 18.865], [4.228, 1.704, 20.575], [0.772, 3.382, 24.243], [7.423, 3.256, 16.826], [6.022, 9.784, 23.816], [9.522, 8.312, 22.425], [0.768, 5.824, 24.193], [9.472, 0.643, 20.146], [4.042, 7.041, 20.516], [9.524, 5.785, 22.232], [2.62, 0.59, 19.938], [2.515, 5.79, 22.234], [4.271, 3.385, 24.242], [1.153, 2.059, 16.711], [0.668, 8.217, 18.662], [0.77, 7.196, 22.718], [7.698, 4.608, 20.065], [5.961, 5.694, 20.06], [3.948, 4.832, 15.707], [0.771, 8.632, 24.244], [7.77, 5.826, 24.184], [6.002, 2.728, 19.37], [2.52, 4.534, 23.816], [7.77, 1.948, 22.718], [9.732, 9.494, 19.141], [2.455, 2.429, 19.001], [0.771, 1.947, 22.717], [6.02, 3.068, 22.422], [7.829, 8.674, 14.712], [6.031, 2.726, 14.713], [0.813, 4.433, 20.007], [6.023, 0.542, 22.236], [9.521, 4.533, 23.816], [0.768, 0.573, 24.188], [9.772, 2.007, 18.692], [1.579, 0.242, 16.325], [6.739, 1.393, 16.277], [10.49, 5.056, 15.429], [8.246, 1.206, 15.286], [4.232, 7.384, 16.933], [4.838, 2.586, 17.08], [8.183, 2.972, 13.245], [0.72, 9.148, 16.87], [10.018, 3.762, 15.304], [7.09, 8.746, 17.263], [2.876, 6.06, 16.481], [10.039, 6.067, 14.623], [5.976, 7.43, 19.056], [8.829, 7.214, 12.876], [2.28, 6.924, 18.348], [4.711, 9.993, 19.403], [9.604, 6.17, 13.308], [5.498, 4.892, 18.15], [2.909, 10.168, 15.101], [0.737, 6.958, 20.527], [2.205, 9.11, 19.674], [6.459, 7.919, 15.766], [9.765, 2.243, 14.213], [4.614, -0.001, 13.191], [0.29, 0.812, 14.656], [4.23, 3.207, 18.792]]}, "run_times": ["melt and quench of 2 cells with the learned potential PET-MAD, 64 runs (170 atoms): 2,084 to 5,626 s each on 4 vCPUs (AMD EPYC, Intel Xeon).", "r²SCAN relaxation, 126 runs (170 atoms): 123 to 1,141 s each on 16 vCPUs (AMD EPYC, Intel Xeon).", "HSE06 single point, 4 runs (170 atoms): 560 to 1,243 s each on 16 vCPUs (Intel Xeon)."]}